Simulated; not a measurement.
{"formula": "HfFeRuSn", "space_group": "F-43m", "property": "lattice thermal conductivity", "of": {"temperature_K": 600}, "method": {"name": "the phonons' Boltzmann equation with three-phonon, four-phonon and isotope scattering but none by electrons or spins, and wave-like tunnelling between branches, on forces from r²SCAN", "program": "The DFT code, phono3py 4.13 and FourPhonon 1.3, with our own scripts for the force constants", "known_error": "In our test of r²SCAN near 300 K on 44 crystals that are bonded in three dimensions, it lay typically 13% above single crystals' measured values and 50% above polycrystals', and one in ten was off by a factor of 2. None of those was a metal or a magnet, or held hydrogen."}, "notes": ["Fe and Ru are ordered here on sites with like surroundings, over which a real sample may mix them at random. The conductivity is the ordered model's. Scattering by disorder is left out, so the disordered alloy's may be several times lower, above all where it mixes unlike masses.", "The conductivity is a mean over directions, for the perfect lattice as it is at 0 K, whether or not that survives to this temperature.", "The force constants were fitted to the forces in 62 randomly displaced supercells, without the long-range forces of Born charges, which need a gap.", "In r²SCAN the crystal has no gap, or one of under 0.1 eV. Heat that electrons carry, which is most of a good metal's, is left out, and so is their scattering of phonons. In our test, InAs, InSb and black phosphorus, whose calculated gaps are under 0.1 eV, came within 13% of their measured conductivities. Cu, TiC and θ-TaN came within 15% of the lattice's part in published calculations that have that scattering, but W was 4 times as high. Al was about 2 to 3.5 times as high as published even without it. TiN, HfN, TaC and NbC, which were checked for their high values, were 4 to 9 times as high as published lattice parts.", "The strongest bonds set the cubic forces' share, which says little of a loosely held atom.", "The carriers' medians are weighted by the heat that each mode carries, and that of the free path needn't be the product of the other two. These medians follow whichever modes still carry the heat, so more scattering can raise them.", "Branches are counted from the lowest at each wavevector.", "The phonons' mesh has 3,375 wavevectors, and a listed mode's share of the heat is that of all its equivalent wavevectors together. The modes nearest Γ also stand for the longer waves that the mesh misses, so their shares, and those of the lowest frequencies, depend on the mesh.", "Tunnelling between branches is in the conductivity, and is left out of the shares of the heat and of the medians.", "The grains' walls are taken to scatter every phonon.", "The heat capacity and the diffusivity too are the vibrations' alone.", "The supercells' electrons are smeared by 0.2 eV, which weakens any anomaly that comes from the Fermi surface.", "Wavevectors q are in the reciprocal axes of the conventional cell.", "The values leave out spin–orbit coupling.", "The remaining notes are on the crystal's structure and ground state.", "r²SCAN puts the magnetic metals Cr, Fe and Co too low in energy beside many of their compounds, so one that has been made can seem unstable, most of all where that element is among its competing phases. r²SCAN puts grey tin, the reference for Sn, about 0.1 eV per atom too far below white tin, the metal (against the real difference in Mehl et al., arXiv:2010.07168). So a metal's formation energy can be about 0.1 eV too high for each Sn atom, as our fit to measured intermetallics also finds, with a wide scatter. That changes its energy above the hull only where elemental Sn is a competing phase.", "r²SCAN can choose the wrong magnetic order, or give one to a crystal that really has none."], "caution": "Some of these results are doubtful; see the notes after them.", "structure": {"cell": {"a": 6.318}, "sites": [["Hf", "4a", 0, 0, 0], ["Fe", "4c", 0.25, 0.25, 0.25], ["Ru", "4d", 0.75, 0.75, 0.75], ["Sn", "4b", 0.5, 0.5, 0.5]], "relaxed_in": "r²SCAN", "starting_structure": "a calculated one from the Open Quantum Materials Database"}, "values": {"conductivity_W_per_m_K": 8.8, "isotopically_pure_conductivity_W_per_m_K": 9.2, "conductivity_in_100_nm_grains_W_per_m_K": 6.7, "frequency_below_which_heat_is_carried_in_100_nm_grains_cm-1": {"50%": 103, "90%": 172}, "percent_of_heat_by_the_lowest_three_branches_in_100_nm_grains": 65, "lattice_thermal_diffusivity_mm2_per_s": 3.4, "isochoric_heat_capacity_MJ_per_m3_K": 2.59, "heat_carriers": {"median_free_path_nm": 19, "median_speed_km_per_s": 2.5, "median_lifetime_ps": 8.0, "percent_of_heat_capacity_that_carries_half_the_heat": 3.7}, "frequency_below_which_heat_is_carried_cm-1": {"50%": 92, "90%": 166}, "percent_of_heat_by_frequency_cm-1": {"0 to 20": 3, "20 to 40": 11, "40 to 60": 14, "60 to 80": 13, "80 to 100": 13, "100 to 120": 10, "120 to 140": 8, "140 to 160": 13, "160 to 180": 8, "180 to 200": 3, "over 200": 4}, "percent_of_heat_by_branch": {"1": 23, "2": 20, "3": 28, "4": 7, "5": 8, "6": 9, "7 to 12": 6}, "modes_that_carry_the_most_heat": [{"branch": 3, "at": "q = (1/5, 1/15, 1/15)", "equivalent_wavevectors": 24, "frequency_cm-1": 59, "speed_km_per_s": 4.9, "lifetime_ps": 18, "percent_of_heat": 3.0}, {"branch": 3, "at": "q = (1/15, 1/15, 1/15)", "equivalent_wavevectors": 8, "frequency_cm-1": 32, "speed_km_per_s": 5.1, "lifetime_ps": 35, "percent_of_heat": 3.0}, {"branch": 3, "at": "q = (2/15, 2/15, 0)", "equivalent_wavevectors": 12, "frequency_cm-1": 51, "speed_km_per_s": 5.0, "lifetime_ps": 24, "percent_of_heat": 2.3}, {"branch": 3, "at": "q = (2/15, 0, 0)", "equivalent_wavevectors": 6, "frequency_cm-1": 36, "speed_km_per_s": 5.0, "lifetime_ps": 40, "percent_of_heat": 2.3}, {"branch": 1, "at": "q = (1/15, 1/15, 1/15)", "equivalent_wavevectors": 8, "frequency_cm-1": 18, "speed_km_per_s": 2.9, "lifetime_ps": 55, "percent_of_heat": 1.5}, {"branch": 2, "at": "q = (1/15, 1/15, 1/15)", "equivalent_wavevectors": 8, "frequency_cm-1": 18, "speed_km_per_s": 2.9, "lifetime_ps": 55, "percent_of_heat": 1.5}, {"branch": 3, "at": "q = (1/3, 1/5, 1/15)", "equivalent_wavevectors": 48, "frequency_cm-1": 102, "speed_km_per_s": 4.3, "lifetime_ps": 5.2, "percent_of_heat": 1.2}, {"branch": 3, "at": "q = (4/15, 2/15, 0)", "equivalent_wavevectors": 24, "frequency_cm-1": 79, "speed_km_per_s": 4.7, "lifetime_ps": 8.5, "percent_of_heat": 1.2}], "heat_capacity_weighted_anharmonic_linewidth_percent_of_frequency": 0.77, "cubic_forces_at_classical_thermal_displacements_percent_of_harmonic": 17, "four_phonon_percent_of_heat_carrying_phonons_scattering": 10, "tunnelling_percent_of_conductivity": 1}, "ground_state": {"method": "r²SCAN", "program": "dft", "energy_above_hull_meV_per_atom": 101, "magnetic_order": "antiferromagnetic"}, "notes_on_the_results": {"notes": ["The forces are those of the antiferromagnetic state that was calculated, at 0 K. Its spins then have less symmetry than the crystal, so the fit averages the force constants over their domains, and misses the harmonic forces by 1.3%. Heat that the spins carry is left out, and so is their scattering of phonons. That scattering would lower the lattice's part, above all where the spins are disordered.", "The conductivity would be 14% higher without four-phonon scattering, and 5% lower in the relaxation-time approximation.", "Our own correction for the longest sound waves, which phono3py's mesh samples poorly, gives 5% of the conductivity.", "By the fitted force constants, the lowest optical mode at Γ is 168 cm⁻¹, with 56% of its kinetic energy on Hf and 37% on Sn; and the lowest mode of the waves that double the cell, at L, is 106 cm⁻¹, moving the atoms mostly across the wavevector, with 60% of its kinetic energy on Hf, 25% on Ru and 13% on Sn. A mode can be low because its atoms are heavy, so these shares needn't show which atom is held most loosely.", "A separate calculation of its harmonic spectrum, by frozen waves, found no imaginary mode at its own wavevectors.", "The remaining notes are on the crystal's structure and ground state.", "Calculated moments can open a gap as narrow as this crystal's in one that is really a metal, as r²SCAN's do in TaSe₂, though a real gap may also be wider."]}, "run_times": {"this_property": ["Drawing of randomly displaced supercells: 1 s on 4 vCPUs (AMD EPYC).", "r²SCAN single point, 66 runs (spin-polarised): from 54 s (24 atoms, 54 k-points) to 4.6 min (40 atoms, 36 k-points) on 16 vCPUs, summing to 2.1 h.", "phono3py and FourPhonon, phonon Boltzmann transport with three-phonon scattering and randomly sampled four-phonon processes, after a fit of force constants to given forces (4 atoms, 3,375 three-phonon q-points): 85 s on 16 vCPUs (Intel Xeon).", "Together these used 35 vCPU-hours."]}}